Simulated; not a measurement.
{"formula": "In(OH)3", "space_group": "R-3", "property": "Bader charges", "method": {"name": "r²SCAN, with Bader's analysis of the density", "program": "our DFT code", "known_error": "In our tests on over 100 crystals, our DFT code's and VASP's mean charges of an element differed by 0.01 e in the median, and by about 0.3 e at most, in perchlorates, where our DFT code's match a calculation with all the electrons."}, "notes": ["A Bader charge is not an oxidation state: in a salt it's usually smaller, and in an alloy it also counts how the atoms share the space.", "Our own script averages the atoms' charges, and gives any maximum of the density on a bond between two like atoms of a non-metal or metalloid to those atoms.", "The remaining notes are on the crystal's structure and ground state.", "The gap in r²SCAN is typically 20 to 30% too narrow, by our tests."], "values": {"mean_charges_e": {"In": 2.03, "O": -1.29, "H": 0.61}, "mean_basin_volumes_Å3": {"In": 11.8, "O": 15.2, "H": 1.7}}, "structure": {"cell": {"a": 11.324, "c": 6.859}, "sites": [["In", "3a", 0, 0, 0], ["In", "9e", 0.5, 0, 0], ["O", "18f", 0.0074, 0.1629, 0.1759], ["O", "18f", 0.0528, 0.2732, 0.6037], ["H", "18f", 0.0235, 0.5992, 0.6505], ["H", "18f", 0.0734, 0.8807, 0.7382]], "relaxed_in": "r²SCAN", "starting_structure": "a calculated one from the Materials Project"}, "ground_state": {"method": "r²SCAN", "program": "our DFT code", "energy_above_hull_meV_per_atom": 0, "magnetic_order": "none"}, "run_times": {"this_property": ["Our DFT code, r²SCAN single point with Bader charges (28 atoms, 175 k-points): 17 s on 16 vCPUs (Intel Xeon)."]}}